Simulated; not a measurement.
{"conductor": "NiAl (CsCl type)", "grain_boundary": "asymmetric 48.9° boundary (1 -4 0)/(-10 -2 7) (Σ51)", "series": ["Asymmetric high-angle grain boundaries in NiAl (CsCl type)", "The asymmetric 48.9° boundary (1 -4 0)/(-10 -2 7) (Σ51) in cubic conductors"], "method_of_the_energies": "Plane-wave PAW DFT in our DFT code, at 0 K, without vibrations or spin–orbit coupling. The periodic cell has 258 atoms, and two boundaries about 15 Å apart, which an inversion makes alike. r²SCAN relaxed its atoms (to 0.015 eV/Å, on a coarser mesh, and without the program's test for saddles) and its third vector. The energies are single points on a mesh of 20 k-points in the whole zone, in a single layer along the normal, with a Gaussian smearing of 0.15 eV extrapolated to none, and with the search for lower electronic states on. Those in PBEsol and RPBE are on r²SCAN's structures, scaled evenly to each method's own bulk volume. The plane waves fade out smoothly around 480 eV in r²SCAN, 450 eV in PBEsol and 450 eV in RPBE. The boundary's energy is the excess over the perfect crystal, on the same k-points in the plane, so that much of their error cancels.", "method_of_the_resistance": "Landauer transmission at zero bias between two semi-infinite perfect crystals, from plane-wave PAW DFT in our DFT code, in r²SCAN, PBEsol and LAK (the meta-GGA of Lebeda, Aschebrock and Kümmel), all on one structure. The junction's potential comes from a slab of 390 atoms, with about 15 Å or more of each crystal, k-points that span 38 Å or more, a Gaussian smearing of 0.1 eV and no search for lower electronic states. Each crystal's potential comes from a bulk run of its own. The plane waves fade out smoothly around 480 eV in r²SCAN, 360 eV in PBEsol and 570 eV in LAK. The conductance per area, G, is averaged over the electrons' energies at 300 K, with the atoms at rest, and is summed over 50 inequivalent k-points in r²SCAN, on a fixed mesh of 12×8. With G₁ and G₂ the perfect crystals' ballistic conductances, the specific resistance is 1/G − (1/G₁ + 1/G₂)/2, a formula that takes the arriving electrons' directions to be randomised. 1 fΩ m² is 10⁻¹⁵ Ω m². The junction is one boundary of the periodic cell, cut midway to the next on each side, and not relaxed again. The program's second, refined self-consistent run was left out.", "structure_found_by": "Learned potentials only proposed the structures. 4 independent searches, and one more from their best, made 17,789 trials on the learned NEP89 and PET-MAD-XS, many with annealing, that varied the grains' slide and the boundary's number of atoms, and exchanged unlike atoms, at the crystal's own composition. The learned PET-MAD ranked the best, and another learned potential annealed the lowest again. r²SCAN relaxed 10 candidates, and this is the lowest that ended soundly, as the relaxation's mesh ranked them. No larger repeat was tried, and the search kept the boundary to a layer about 10 Å thick.", "tests": "These tests began from our usual meshes, which have a single layer of k-points along the normal. We tested one randomly drawn high-angle boundary in each of nine conductors, in r²SCAN. Grains about 1.7 times as thick changed the energy by at most 3%. Outside MoSi2, they changed the resistance by 4% in Cu and by under 2% in the rest. In six, 18 Å of each crystal in place of 11, and a finer sum over k-points, each changed the resistance by under 1%. MoSi2's changed by 7% with a longer slab and by 2% with a finer sum. Searches twice as long, from other seeds, changed the energy by at most 1.9% for eight boundaries in elemental metals and eight in compounds, but two of their resistances by 5 and 9%. For one boundary each in CoAl, RhAl, IrAl, NiSi and NiSi2, 22 Å of each crystal in place of 15 changed the resistance by at most 0.4%, though a crystal's potential had strayed by up to 0.5 eV. On 15 ordered grain boundaries in 11 conductors, 25 Å of each crystal in the slab changed the resistance by at most 0.5%. As a second code, SIESTA with TBtrans repeated 21 of our smaller general boundaries and faults in PBEsol, on the same structures and by the same formula. Of those, 9 had guests, and all were drawn at random. Our DFT code's whole resistance differed from SIESTA's by a median 0.9%, and by at most 19%.", "lab_check": "We found no usable measurement of the resistance of a boundary or fault in such a compound. On elemental metals' clean boundaries this method missed its lab check, as in earlier studies, since real polycrystals resisted up to several times as much. These energies haven't been compared with measurements.", "geometry": {"chosen": "At random, from the boundaries with unlike planes on the two sides that fit a small periodic cell, are turned by over 15° and lie over 10° from a symmetric one, leaving out those near Σ3 to Σ11. It stands for a general boundary, but isn't a draw from a real film's.", "lower grain": {"plane": "(1 -4 0)", "along_x": "[0 0 -1]"}, "upper grain": {"plane": "(-10 -2 7)", "along_x": "[-1 -2 -2]"}, "disorientation_deg": 48.9, "that_smallest_equivalent_rotation's_axis_from_the_boundary's_normal_deg": 46, "sigma": 51, "largest_strain_of_either_grain_in_the_plane_percent": 0.0, "r²SCAN_lattice_constants_A": [2.864, 2.864, 2.864]}, "energy_J_m2": {"r²SCAN": 1.28, "PBEsol": 1.18, "RPBE": 1.04}, "resistance": {"r²SCAN": {"specific_resistance_fOhm_m2": 0.8, "conductance_per_fOhm_m2": 0.5596, "perfect_crystal's_ballistic_conductance_per_fOhm_m2": {"lower grain": 0.99, "upper grain": 1.04}, "percent_of_channels_reflected": {"lower grain": 43.5, "upper grain": 46.0}, "percent_that_must_reflect_for_want_of_a_channel_at_the_same_wavevector_of_this_cell": {"lower grain": 5.0, "upper grain": 9.0}, "change_in_the_resistance_on_every_other_k_point_percent": -1.8}, "PBEsol": {"specific_resistance_fOhm_m2": 0.77, "conductance_per_fOhm_m2": 0.5706, "perfect_crystal's_ballistic_conductance_per_fOhm_m2": {"lower grain": 0.995, "upper grain": 1.04}, "percent_of_channels_reflected": {"lower grain": 42.6, "upper grain": 45.2}, "percent_that_must_reflect_for_want_of_a_channel_at_the_same_wavevector_of_this_cell": {"lower grain": 5.0, "upper grain": 10.0}, "change_in_the_resistance_on_every_other_k_point_percent": -1.8}, "LAK": {"specific_resistance_fOhm_m2": 0.842, "conductance_per_fOhm_m2": 0.5458, "perfect_crystal's_ballistic_conductance_per_fOhm_m2": {"lower grain": 0.988, "upper grain": 1.03}, "percent_of_channels_reflected": {"lower grain": 44.8, "upper grain": 47.1}, "percent_that_must_reflect_for_want_of_a_channel_at_the_same_wavevector_of_this_cell": {"lower grain": 5.0, "upper grain": 9.0}, "change_in_the_resistance_on_every_other_k_point_percent": -1.6}}, "its_range_across_methods_as_percent_of_their_mean": 8.9, "resistivity_that_one_such_boundary_across_a_line_every_10_nm_would_add_uOhm_cm": {"r²SCAN": 8.0, "PBEsol": 7.7, "LAK": 8.42}, "resistance_over_that_of_a_wall_that_scatters_every_electron_at_random": {"r²SCAN": 0.81, "PBEsol": 0.78, "LAK": 0.85}, "copper_by_the_same_methods": {"of": "the same boundary", "specific_resistance_fOhm_m2": {"r²SCAN": 0.196, "PBEsol": 0.195, "LAK": 0.204}, "this_one's_over_that": {"r²SCAN": 4.1, "PBEsol": 3.9, "LAK": 4.1}}, "another_form_of_this_boundary": {"about": "In r²SCAN, the next form, as the relaxation's mesh ranked them.", "energy_J_m2": 1.3, "specific_resistance_fOhm_m2": 0.858}, "the_boundary": {"about": "In r²SCAN, against the perfect crystal with as many atoms. An atom is disturbed if its dozen or so nearest neighbours lie, as a root mean square, over 0.25 Å from their places on either side, where one of the wrong element counts as missing.", "repeat's_area_A2": 101.4, "excess_volume_A3_per_A2": 0.41, "disturbed_atoms_per_nm2": 54.2, "thickness_of_their_layer_A": 8.8, "change_in_pairs_within_2.67_A_per_nm2": {"Al–Al": 4.9, "Al–Ni": -32.5, "Ni–Ni": 15.8}, "shortest_distances_A": {"Al–Al": {"here": 2.49, "in_the_bulk": 2.86}, "Al–Ni": {"here": 2.27, "in_the_bulk": 2.48}, "Ni–Ni": {"here": 2.31, "in_the_bulk": 2.86}}, "roomiest_hole's_distance_to_its_atoms_A": {"here": 2.14, "in_the_bulk": 1.6}}, "structure": {"repeat_in_the_plane_A": [[8.5913, 0.0, 0.0], [0.0, 11.8076, 0.0]], "lower_crystal": {"fills_the_heights_below_A": -0.174, "vectors_A": [[-2.8638, 0.0, 0.0], [0.0, -11.8076, 0.0], [0.0, 2.7783, 0.6946]], "atoms_A": [["Ni", 4.296, 5.904, 0.0], ["Al", 2.864, 7.64, -1.042]]}, "atoms_between_A": [["Ni", 7.162, 5.916, -0.024], ["Ni", 4.296, 5.904, 0.0], ["Ni", 1.429, 5.891, 0.024], ["Al", 5.732, 1.389, 0.358], ["Al", 2.86, 1.399, 0.362], ["Al", -0.002, 1.393, 0.363], ["Ni", 1.432, 8.669, 0.652], ["Ni", 7.165, 8.667, 0.667], ["Ni", 4.291, 8.664, 0.684], ["Al", 2.868, 4.167, 1.06], ["Al", 5.726, 4.187, 1.064], ["Al", -0.003, 4.178, 1.07], ["Ni", 4.298, 11.447, 1.367], ["Ni", 1.424, 11.454, 1.384], ["Ni", 7.164, 11.436, 1.401], ["Al", 2.864, 6.938, 1.731], ["Al", 5.732, 6.946, 1.736], ["Al", -0.002, 6.943, 1.742], ["Ni", 4.313, 2.441, 2.098], ["Ni", 7.142, 2.445, 2.113], ["Ni", 1.429, 2.424, 2.132], ["Al", 5.735, 9.69, 2.407], ["Al", 2.853, 9.711, 2.409], ["Al", 0.006, 9.689, 2.41], ["Ni", 1.451, 5.22, 2.803], ["Ni", 7.143, 5.236, 2.807], ["Ni", 4.294, 5.235, 2.809], ["Al", 2.879, 0.692, 3.11], ["Al", 5.712, 0.689, 3.115], ["Al", -0.01, 0.69, 3.124], ["Ni", 1.468, 7.96, 3.467], ["Ni", 4.268, 7.961, 3.474], ["Ni", 7.16, 7.949, 3.512], ["Al", 2.898, 3.466, 3.816], ["Al", 8.559, 3.5, 3.826], ["Al", 5.726, 3.505, 3.866], ["Ni", 4.305, 10.732, 4.095], ["Ni", 1.41, 10.761, 4.14], ["Ni", 7.171, 10.731, 4.141], ["Al", 0.022, 6.243, 4.542], ["Al", 5.708, 6.256, 4.573], ["Al", 2.858, 6.248, 4.628], ["Ni", 7.119, 1.755, 4.809], ["Ni", 1.44, 1.741, 4.826], ["Ni", 4.301, 1.78, 4.921], ["Al", 0.063, 8.972, 5.172], ["Al", 5.68, 9.011, 5.187], ["Al", 2.882, 9.029, 5.236], ["Ni", 1.467, 4.467, 5.439], ["Ni", 4.317, 4.504, 5.57], ["Ni", 7.082, 4.566, 5.696], ["Al", 2.892, 11.744, 5.782], ["Al", 5.71, 0.0, 5.83], ["Al", 8.486, 0.006, 5.942], ["Ni", 7.19, 7.293, 6.238], ["Ni", 4.26, 7.309, 6.303], ["Ni", 1.48, 7.381, 6.402], ["Al", 0.002, 2.815, 6.504], ["Ni", 7.212, 9.986, 6.734], ["Al", 2.888, 2.887, 6.755], ["Al", 5.761, 2.702, 6.801], ["Ni", 1.446, 10.06, 6.889], ["Ni", 4.25, 10.131, 7.059], ["Al", 0.197, 5.515, 7.205], ["Ni", 1.463, 0.985, 7.277], ["Ni", 2.821, 5.404, 7.386], ["Ni", 4.18, 0.952, 7.545], ["Al", 5.416, 5.443, 7.559], ["Al", 5.775, 8.457, 7.859], ["Al", 0.036, 8.545, 8.241], ["Al", 2.908, 8.304, 8.254], ["Ni", 7.323, 3.944, 8.339], ["Al", 6.153, 11.334, 8.384], ["Ni", 7.215, 6.592, 8.632], ["Ni", 8.579, 11.077, 8.658], ["Al", 8.305, 1.658, 8.789], ["Ni", 4.31, 3.416, 8.788], ["Al", 2.6, 11.083, 8.794], ["Al", 1.604, 3.902, 8.992], ["Ni", 1.279, 6.567, 9.054], ["Ni", 2.249, 1.611, 9.36], ["Al", 3.53, 5.713, 9.632], ["Ni", 4.627, 9.901, 9.676], ["Al", 4.537, 1.008, 9.869], ["Ni", 5.82, 5.239, 10.139], ["Al", 5.55, 7.648, 10.208], ["Ni", 1.423, 9.441, 10.265], ["Al", 6.387, 2.912, 10.27], ["Al", 7.421, 9.9, 10.446], ["Ni", 6.966, 0.513, 10.468], ["Al", 8.266, 5.149, 10.504], ["Ni", 8.029, 7.591, 10.655], ["Ni", 0.302, 2.736, 10.847], ["Al", 0.761, 0.136, 10.849], ["Al", 1.732, 7.159, 11.269], ["Ni", 2.041, 4.717, 11.334], ["Ni", 3.075, 11.536, 11.356], ["Al", 2.659, 2.272, 11.494], ["Al", 3.554, 9.099, 11.63], ["Ni", 4.089, 6.624, 11.851], ["Al", 4.524, 4.236, 11.857], ["Al", 5.439, 11.185, 12.006], ["Ni", 5.1, 1.804, 12.067], ["Ni", 6.032, 8.832, 12.214], ["Al", 6.496, 6.372, 12.332], ["Ni", 6.978, 3.984, 12.414], ["Al", 7.456, 1.569, 12.588], ["Ni", 7.828, 10.958, 12.697], ["Al", 8.412, 8.518, 12.771], ["Ni", 0.249, 6.052, 12.903], ["Al", 0.732, 3.625, 13.081], ["Ni", 1.204, 1.136, 13.124], ["Al", 1.673, 10.527, 13.13], ["Ni", 2.211, 8.099, 13.443], ["Al", 2.637, 5.673, 13.55], ["Ni", 3.144, 3.245, 13.618], ["Al", 3.575, 0.784, 13.674], ["Ni", 4.046, 10.184, 13.797], ["Al", 4.568, 7.758, 13.975], ["Ni", 5.042, 5.329, 14.091], ["Al", 5.527, 2.921, 14.188], ["Ni", 5.956, 0.471, 14.3], ["Al", 6.435, 9.86, 14.41], ["Ni", 6.949, 7.436, 14.519], ["Al", 7.426, 5.018, 14.659], ["Ni", 7.888, 2.598, 14.802], ["Al", 8.356, 0.154, 14.871], ["Ni", 0.267, 9.534, 14.905], ["Al", 0.72, 7.082, 15.106], ["Ni", 1.207, 4.67, 15.274], ["Al", 1.679, 2.224, 15.34]], "upper_crystal": {"fills_the_heights_above_A": 15.397, "vectors_A": [[8.5913, 0.0, 0.0], [0.0, 11.8076, 0.0], [0.9546, -4.862, 0.2315]], "atoms_A": [["Ni", 4.065, 1.877, 15.918], ["Al", 1.679, 2.224, 15.34]]}}, "notes_on_the_results": {"doubts": ["In r²SCAN another form, within 0.02 J/m² of this one, resists 7% more."]}, "run_times": ["r²SCAN relaxation of the bulk, in our DFT code (2 atoms): 6 s on 16 vCPUs (AMD EPYC).", "search for the boundary's low forms, on the learned potentials NEP89, PET-MAD-XS and PET-MAD, 5 runs: 6,458 to 6,513 s each on 32 vCPUs (AMD EPYC, Intel Xeon).", "anneals by molecular dynamics, and relaxations with a learned potential, and not DFT, 3 runs (258 to 284 atoms): 360 to 391 s each on one shared H100.", "r²SCAN relaxation of a form of the boundary, in our DFT code, 10 runs (258 to 284 atoms): 171 to 621 s each on 16 vCPUs (AMD EPYC, Intel Xeon, Intel Xeon 6975P-C).", "r²SCAN single points of the grains' perfect crystals, in our DFT code, 2 runs (2 atoms): 10 to 183 s each on 16 vCPUs (Intel Xeon, Intel Xeon 6975P-C).", "r²SCAN single point of the bicrystal, in our DFT code (258 atoms): 56 s on one H100.", "PBEsol relaxation of the bulk, in our DFT code (2 atoms): 6 s on 16 vCPUs (AMD EPYC).", "PBEsol single point of the bicrystal, in our DFT code (258 atoms): 827 s on 32 vCPUs (Intel Xeon).", "PBEsol single points of the grains' perfect crystals, in our DFT code (2 atoms): 48 s on 16 vCPUs (Intel Xeon).", "RPBE relaxation of the bulk, in our DFT code (2 atoms): 6 s on 16 vCPUs (AMD EPYC).", "RPBE single point of the bicrystal, in our DFT code (258 atoms): 1,110 s on 32 vCPUs (Intel Xeon).", "RPBE single points of the grains' perfect crystals, in our DFT code (2 atoms): 118 s on 16 vCPUs (Intel Xeon).", "r²SCAN transmission in our DFT code, 2 runs (390 to 402 atoms): 218 to 223 s each on one H100.", "PBEsol transmission in our DFT code (390 atoms): 172 s on one H100.", "LAK transmission in our DFT code (390 atoms): 256 s on one H100.", "r²SCAN single point of the bicrystal, in our DFT code (282 atoms): 2,725 s on 32 vCPUs (Intel Xeon)."]}